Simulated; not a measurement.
{"formula": "Ti4NiBi2", "space_group": "I4/mcm", "property": "Bader charges", "method": {"name": "r²SCAN, with Bader's analysis of the density", "program": "our DFT code", "known_error": "In our tests on over 100 crystals, our DFT code's and VASP's mean charges of an element differed by 0.01 e in the median, and by about 0.3 e at most, in perchlorates, where our DFT code's match a calculation with all the electrons."}, "notes": ["A Bader charge is not an oxidation state: in a salt it's usually smaller, and in an alloy it also counts how the atoms share the space.", "Our own script averages the atoms' charges, and gives any maximum of the density on a bond between two like atoms of a non-metal or metalloid to those atoms.", "Electrons between the atoms, as in an electride, count as an atom's unless the density has a maximum there.", "The values leave out spin–orbit coupling."], "caution": "The crystal's structure or ground state is in some doubt; see the notes after the results.", "structure": {"cell": {"a": 10.662, "c": 4.785}, "sites": [["Ti", "16k", 0.0829, 0.1955, 0], ["Ni", "4a", 0, 0, 0.25], ["Bi", "8h", 0.1408, 0.6408, 0]], "relaxed_in": "r²SCAN", "starting_structure": "a calculated one from the Materials Project"}, "values": {"mean_charges_e": {"Ti": 1.05, "Ni": -1.7, "Bi": -1.25}, "mean_basin_volumes_Å3": {"Ti": 12.6, "Ni": 17.4, "Bi": 34.1}}, "ground_state": {"method": "r²SCAN", "program": "our DFT code", "energy_above_hull_meV_per_atom": 0, "magnetic_order": "antiferromagnetic"}, "notes_on_the_results": {"notes": ["The remaining notes are on the crystal's structure and ground state.", "DFT often gives a metal weak moments that the real one lacks, so this one's may not be real.", "Against the structure on which the magnetic orders were first compared, the lowest one's relaxation strains the crystal by up to 2.9%."]}, "run_times": {"this_property": ["Our DFT code, r²SCAN single point with Bader charges (28 atoms, 160 k-points, spin-polarised): 61 s on 16 vCPUs (AMD EPYC)."]}}